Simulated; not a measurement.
{"material": "amorphous SiO₂/largely crystalline HfO₂ with an oxide layer of 50% Ta and 50% Tl", "family": "dipole layers between amorphous silica and largely crystalline hafnia", "design": {"dopant": "Tl", "codopant": "Ta", "share": 50}, "added_cations_1e14_per_cm2": {"Ta": 3.63, "Tl": 3.63}, "method": "Learned potentials made this structure. NEP89 quenched the two films, and PET-MAD relaxed them, and then, with every mass set to 25 u, melted the middle of the stack at 5000 K, held it at 3200 K for 4.5 ps, cooled it to 1400 K in 9 ps and then to 100 K, and relaxed it. r²SCAN at 500 eV (PAW, Γ point, dipole correction) then relaxed it for up to 12 steps, towards 0.12 eV/Å. Atoms tagged 0 stayed where the potentials put them, and those tagged 2 moved as one body. The undoped stacks' and crystalline oxides' values were calculated beforehand in the DFT code, with the same PAW files. A threshold shift is the vacuum step of a blank, which is the same stack with a layer of HfO₂, less this stack's.", "check_against_measurements": "This method missed its check: for six elements, differences between mean shifts were 0.32 V off, where 0.25 was allowed and predicting no change gives 0.44. That supports a large change's direction, and not its size. The other quantities are unchecked. No measured shift was compared for Tl.", "limits": "There is no silicon channel, gate metal or fixed charge, and the layer was put at the interface by hand. The potentials have no explicit long-range electrostatics. PET-MAD's energies favour large dipoles more than r²SCAN's do, so it probably exaggerates differences between layers. The slab's free faces can set its gap. The melt's height is fixed by an assumed volume for each oxide, which the added thickness mostly repeats.", "note": "This is one small glass. Its step scatters from glass to glass by 0.6 to 1.2 V, depending on the layer, so only the mean of many is a prediction. A state's shares are as the DFT code divides it among the atoms, and another division would give other shares.", "zero_of_the_shifts": "The blank only adds HfO₂ to HfO₂, which should shift nothing, yet its vacuum step lies 0.26 ± 0.05 V from that of the stack with no layer, for an unknown cause. So the zero of these shifts is unsure by about that much, and those from the blank were mostly more negative than the measured ones.", "threshold_shift_of_all_cells_V": {"mean": -0.627, "standard_error": 0.073, "cells": 128, "mean_from_the_stack_with_no_layer": -0.362}, "r2SCAN": {"vacuum_step_hafnia_less_silica_eV": -0.649, "slab_gap_eV": 3.926, "highest_filled_state_shares": {"Si": 0.02, "O": 0.69, "Hf": 0.0, "Tl": 0.27, "Ta": 0.01}, "lowest_empty_state_shares": {"Si": 0.01, "O": 0.35, "Hf": 0.07, "Tl": 0.14, "Ta": 0.43}, "threshold_shift_V": -0.831, "largest_force_left_eV_per_angstrom": 0.097, "dopants": {"Ta": {"effective_coordination_number": 4.37, "oxygen_bond_angstrom": 1.891, "share_of_its_oxygens_on_Si": 0.39, "share_of_its_oxygens_on_Hf": 0.39}, "Tl": {"effective_coordination_number": 4.48, "oxygen_bond_angstrom": 2.749, "share_of_its_oxygens_on_Si": 0.33, "share_of_its_oxygens_on_Hf": 0.4}}, "Si_O_Si_bridges": 44, "oxygens_on_one_Si": 8, "O_O_bonds": 0}, "structure_from_the_learned_potentials": {"cell_angstrom": [10.5, 10.5, 30.0], "elements": "Si O Si O O O O O O Si O O Si O O O Si O O O Si O O O Si O O O O O Si O Si Si Si Si Si Si O O O O O Si Si O O O Si O O Si O Si Si O O Si O Si O O O O Si O O O O O Si O O Hf O O O O O O O O Hf Hf O Hf O O Hf O O O O O O O O O Hf Hf Hf Hf Hf Hf Hf O Hf O O O O O Hf Hf Hf Hf O O O Hf O O O Hf O O O Hf O O O O O Hf Hf O O O O Hf O Hf O O Tl O O O Tl O Tl O Ta O O O O O Ta Ta Ta O O Tl", "tags": "00101001100001000111111100000101000011100011011011010110011001000110111021122122111211212121211222121211122111121121221122221122221212211212122111111111111111111111", "positions_angstrom": [[4.132, 8.754, 6.186], [2.688, 8.373, 5.485], [3.32, 0.363, 12.643], [7.721, 10.191, 6.548], [8.055, 8.897, 13.449], [3.812, 10.216, 6.794], [1.936, 1.716, 6.305], [3.85, 3.437, 10.19], [1.6, 7.022, 12.338], [5.612, 3.394, 6.898], [0.353, 2.418, 8.395], [10.269, 0.332, 6.901], [8.254, 7.881, 8.722], [9.421, 2.961, 10.547], [8.756, 3.938, 8.157], [3.432, 5.638, 8.605], [9.342, 2.672, 8.988], [1.52, 2.55, 10.66], [9.744, 7.116, 11.68], [6.206, 3.187, 11.285], [2.945, 7.843, 12.014], [5.801, 5.472, 10.077], [7.113, 3.682, 13.965], [1.19, 6.234, 9.91], [0.407, 1.832, 6.856], [3.043, 1.366, 8.574], [9.001, 9.326, 8.705], [4.945, 4.82, 6.475], [0.233, 7.231, 5.806], [2.752, 9.384, 12.276], [9.237, 6.753, 6.244], [3.336, 7.625, 10.429], [8.638, 3.799, 6.53], [2.546, 6.866, 9.23], [3.883, 5.871, 7.05], [1.753, 7.31, 6.332], [0.556, 6.226, 11.389], [7.059, 3.736, 15.618], [4.696, 0.359, 13.416], [9.83, 2.774, 6.029], [2.514, 5.866, 6.154], [5.71, 3.415, 8.502], [10.466, 2.37, 12.817], [0.44, 0.927, 13.36], [7.04, 8.724, 6.328], [6.867, 5.0, 16.65], [2.055, 0.995, 13.498], [8.46, 1.379, 8.51], [5.387, 3.887, 10.009], [3.515, 1.026, 11.155], [4.424, 7.41, 7.074], [6.851, 6.346, 10.978], [5.634, 8.903, 5.524], [5.307, 6.589, 13.272], [0.262, 3.158, 11.455], [9.16, 6.843, 7.867], [8.917, 5.226, 5.817], [2.963, 2.082, 10.076], [7.782, 7.309, 10.117], [3.354, 1.25, 7.006], [6.888, 8.104, 7.85], [0.409, 4.702, 11.866], [7.098, 3.296, 6.233], [4.581, 2.198, 6.494], [8.854, 0.055, 7.66], [3.076, 1.926, 17.199], [5.194, 5.006, 12.874], [1.863, 7.658, 7.951], [5.932, 6.722, 14.728], [3.849, 7.241, 13.207], [6.568, 4.18, 12.548], [8.114, 7.74, 5.582], [9.302, 1.449, 24.461], [7.089, 1.334, 19.104], [8.289, 3.189, 18.901], [6.493, 1.446, 24.511], [9.303, 4.951, 24.459], [5.449, 8.357, 20.39], [1.563, 3.197, 22.7], [4.058, 8.447, 24.462], [3.797, 7.694, 16.37], [0.45, 6.706, 18.815], [6.933, 8.496, 19.011], [0.097, 10.196, 24.088], [5.724, 3.058, 18.604], [4.399, 3.172, 20.432], [4.053, 1.454, 24.457], [5.519, 6.328, 18.568], [7.93, 1.448, 22.988], [5.549, 1.478, 20.577], [4.094, 6.696, 22.503], [10.489, 10.215, 12.381], [9.309, 8.449, 24.462], [3.408, 3.929, 18.787], [5.575, 4.877, 20.57], [4.05, 4.951, 24.463], [6.492, 4.947, 24.513], [4.088, 3.204, 22.502], [7.035, 4.886, 19.091], [5.347, 6.698, 24.088], [1.606, 1.256, 18.822], [2.682, 4.949, 22.986], [9.716, 3.166, 20.378], [9.521, 6.699, 20.395], [4.368, 6.617, 20.361], [6.813, 3.198, 22.699], [0.1, 6.698, 24.084], [0.836, 3.296, 19.004], [8.648, 3.325, 15.85], [8.244, 1.412, 20.812], [0.246, 1.364, 20.444], [9.339, 3.196, 22.505], [1.677, 5.075, 19.351], [1.695, 8.402, 19.32], [7.93, 4.948, 22.988], [4.352, 10.234, 20.304], [9.342, 10.196, 22.504], [1.243, 4.948, 24.51], [8.107, 6.656, 18.884], [9.641, 10.117, 20.41], [1.243, 1.447, 24.515], [6.499, 8.449, 24.514], [6.816, 10.197, 22.696], [5.342, 3.198, 24.086], [0.07, 8.068, 14.524], [8.246, 10.053, 18.983], [6.818, 6.699, 22.702], [5.35, 10.196, 24.086], [1.566, 10.198, 22.7], [4.093, 10.194, 22.505], [8.192, 8.374, 20.842], [9.343, 6.699, 22.502], [4.094, 4.946, 16.374], [2.685, 8.449, 22.988], [2.679, 1.448, 22.989], [2.979, 1.552, 20.592], [2.96, 4.978, 20.935], [1.569, 6.7, 22.694], [0.206, 4.996, 20.743], [0.093, 3.196, 24.088], [7.782, 1.006, 17.039], [7.934, 8.448, 22.989], [1.249, 8.446, 24.511], [2.981, 8.466, 20.892], [1.836, 6.382, 15.336], [6.545, 8.096, 17.035], [2.956, 10.08, 18.863], [0.493, 9.977, 18.79], [4.824, 10.261, 15.934], [5.753, 10.267, 18.779], [8.796, 7.039, 16.155], [8.208, 4.943, 20.807], [5.269, 6.697, 16.587], [0.219, 1.589, 17.303], [0.256, 8.385, 20.752], [5.812, 2.74, 15.974], [7.634, 5.251, 11.906], [2.936, 6.745, 18.966], [4.343, 3.267, 17.171], [9.743, 8.552, 12.998], [9.291, 1.604, 16.228], [6.08, 7.318, 12.027], [10.037, 0.729, 14.708], [6.643, 0.005, 11.988]]}, "structure_after_r2SCAN": {"cell_angstrom": [10.5, 10.5, 30.0], "elements": "Si O Si O O O O O O Si O O Si O O O Si O O O Si O O O Si O O O O O Si O Si Si Si Si Si Si O O O O O Si Si O O O Si O O Si O Si Si O O Si O Si O O O O Si O O O O O Si O O Hf O O O O O O O O Hf Hf O Hf O O Hf O O O O O O O O O Hf Hf Hf Hf Hf Hf Hf O Hf O O O O O Hf Hf Hf Hf O O O Hf O O O Hf O O O Hf O O O O O Hf Hf O O O O Hf O Hf O O Tl O O O Tl O Tl O Ta O O O O O Ta Ta Ta O O Tl", "tags": "00101001100001000111111100000101000011100011011011010110011001000110111021122122111211212121211222121211122111121121221122221122221212211212122111111111111111111111", "positions_angstrom": [[4.132, 8.754, 6.186], [2.688, 8.373, 5.485], [3.393, 0.188, 12.589], [7.721, 10.191, 6.548], [8.212, 8.764, 13.687], [3.812, 10.216, 6.794], [1.936, 1.716, 6.305], [3.881, 3.374, 10.238], [1.885, 6.691, 12.378], [5.612, 3.394, 6.898], [0.353, 2.418, 8.395], [10.269, 0.332, 6.901], [8.254, 7.881, 8.722], [9.443, 2.883, 10.558], [8.756, 3.938, 8.157], [3.432, 5.638, 8.605], [9.342, 2.672, 8.988], [1.55, 2.415, 10.685], [9.926, 7.064, 11.833], [6.27, 3.104, 11.247], [3.085, 7.71, 12.029], [5.857, 5.427, 10.108], [7.333, 3.488, 13.866], [1.199, 6.254, 9.932], [0.407, 1.832, 6.856], [3.043, 1.366, 8.574], [9.001, 9.326, 8.705], [4.945, 4.82, 6.475], [0.233, 7.231, 5.806], [2.721, 9.229, 12.261], [9.237, 6.753, 6.244], [3.412, 7.567, 10.417], [8.638, 3.799, 6.53], [2.546, 6.866, 9.23], [3.883, 5.871, 7.05], [1.753, 7.31, 6.332], [0.678, 6.126, 11.454], [7.409, 3.389, 15.51], [4.763, 0.087, 13.361], [9.83, 2.774, 6.029], [2.514, 5.866, 6.154], [5.71, 3.415, 8.502], [10.508, 2.254, 12.832], [0.552, 0.806, 13.303], [7.04, 8.724, 6.328], [7.241, 4.646, 16.538], [2.162, 0.91, 13.408], [8.46, 1.379, 8.51], [5.415, 3.844, 10.025], [3.592, 0.886, 11.112], [4.424, 7.41, 7.074], [6.978, 6.253, 10.975], [5.634, 8.903, 5.524], [5.513, 6.505, 13.306], [0.292, 3.044, 11.464], [9.16, 6.843, 7.867], [8.917, 5.226, 5.817], [3.009, 2.001, 10.106], [7.893, 7.241, 10.118], [3.354, 1.25, 7.006], [6.888, 8.104, 7.85], [0.457, 4.59, 11.84], [7.098, 3.296, 6.233], [4.581, 2.198, 6.494], [8.854, 0.055, 7.66], [3.554, 1.495, 17.18], [5.37, 4.927, 12.883], [1.863, 7.658, 7.951], [6.174, 6.527, 14.746], [4.095, 7.258, 13.22], [6.714, 4.062, 12.509], [8.114, 7.74, 5.582], [9.863, 0.975, 24.46], [7.581, 0.88, 19.12], [8.817, 2.727, 18.854], [7.054, 0.973, 24.51], [9.864, 4.478, 24.458], [5.976, 7.884, 20.396], [2.124, 2.724, 22.698], [4.619, 7.974, 24.461], [4.204, 7.339, 16.534], [0.959, 6.234, 18.803], [7.452, 8.047, 19.031], [0.658, 9.722, 24.087], [6.222, 2.606, 18.567], [4.912, 2.702, 20.428], [4.614, 0.98, 24.456], [6.007, 5.84, 18.583], [8.491, 0.975, 22.987], [6.08, 1.027, 20.583], [4.655, 6.223, 22.501], [10.547, 10.126, 12.315], [9.87, 7.976, 24.46], [3.92, 3.481, 18.795], [6.114, 4.398, 20.585], [4.611, 4.478, 24.462], [7.053, 4.473, 24.511], [4.649, 2.731, 22.501], [7.539, 4.422, 19.104], [5.908, 6.224, 24.087], [2.084, 0.791, 18.785], [3.243, 4.476, 22.985], [10.24, 2.702, 20.369], [10.053, 6.233, 20.381], [4.893, 6.142, 20.375], [7.374, 2.725, 22.697], [0.661, 6.224, 24.082], [1.355, 2.833, 19.014], [8.98, 2.946, 15.726], [8.788, 0.966, 20.803], [0.777, 0.893, 20.429], [9.9, 2.723, 22.503], [2.193, 4.612, 19.364], [2.225, 7.943, 19.31], [8.491, 4.475, 22.986], [4.858, 9.773, 20.303], [9.903, 9.723, 22.503], [1.804, 4.475, 24.508], [8.614, 6.184, 18.876], [10.169, 9.654, 20.394], [1.804, 0.974, 24.514], [7.06, 7.976, 24.512], [7.377, 9.724, 22.695], [5.903, 2.725, 24.085], [0.366, 7.996, 14.559], [8.759, 9.612, 18.972], [7.379, 6.226, 22.7], [5.911, 9.723, 24.085], [2.127, 9.725, 22.698], [4.654, 9.721, 22.504], [8.735, 7.911, 20.827], [9.904, 6.226, 22.5], [4.504, 4.554, 16.397], [3.246, 7.976, 22.987], [3.24, 0.975, 22.988], [3.511, 1.087, 20.59], [3.498, 4.498, 20.936], [2.13, 6.226, 22.693], [0.738, 4.535, 20.754], [0.654, 2.723, 24.087], [8.146, 0.595, 17.037], [8.496, 7.975, 22.988], [1.811, 7.973, 24.51], [3.515, 8.018, 20.882], [2.232, 6.233, 15.28], [7.022, 7.635, 17.071], [3.466, 9.626, 18.856], [0.996, 9.507, 18.764], [5.399, 9.834, 15.908], [6.257, 9.802, 18.791], [9.217, 6.55, 16.15], [8.746, 4.459, 20.787], [5.661, 6.297, 16.644], [0.62, 1.17, 17.329], [0.792, 7.92, 20.736], [6.22, 2.34, 15.886], [7.775, 5.121, 11.836], [3.45, 6.276, 19.003], [4.799, 2.852, 17.158], [9.888, 8.5, 13.14], [9.648, 1.272, 16.293], [6.302, 7.233, 12.073], [10.272, 0.467, 14.694], [6.779, -0.191, 12.104]]}, "run_times": ["melt and quench of 2 cells with the learned potential PET-MAD, 64 runs (164 atoms): 2,117 to 5,622 s each on 4 vCPUs (AMD EPYC, Intel Xeon).", "r²SCAN relaxation, 128 runs (164 atoms): 115 to 777 s each on 16 vCPUs (AMD EPYC, Intel Xeon).", "HSE06 single point, 4 runs (164 atoms): 643 to 810 s each on 16 vCPUs (AMD EPYC)."]}